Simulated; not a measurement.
{"formula": "CuScSb2S5", "space_group": "Cmc2_1", "property": "relaxed structure and formation energy", "method": {"name": "r²SCAN+rVV10", "program": "dft", "known_error": "On layered crystals in our tests, it missed measured formation enthalpies by 0.08 eV per atom and volumes by 1.9% on average. Its competing phases and elements may have used any of our builds. Put on one zero, their energies agreed within 0.13 meV per atom in nine of ten, but about one magnetic run in fifty ended in another state."}, "notes": ["A learned potential took the relaxation's first steps, and DFT finished it. No distortion of lower symmetry was looked for, except any that an order of spins or orbitals brings, so the crystal may be unstable against one.", "The values with spin–orbit coupling rest on a further run, with no atom moved. All the others leave it out.", "The hull is built from a list of measured and predicted phases of these elements, in the same method. Most of those were relaxed by a learned potential and then loosely by DFT, which in a few left the potential's cell as it was.", "In our tests the cohesive energies of 22 transition metals missed by 0.4 eV per atom on average, and a compound carries its elements' errors in proportion.", "A label such as Sb1 counts that element's sites, in the structure's order.", "Our list of phases has no other structure of this formula, so none was compared.", "r²SCAN+rVV10 puts Cu's and Ag's filled d levels too high, so such a compound's gap is typically 0.6 to 1.1 eV too narrow, and can close."], "values": {"formation_energy_eV_per_atom": -0.835, "energy_above_hull_meV_per_atom": 16, "cohesive_energy_eV_per_atom": 4.09, "band_gap_eV": 0.97, "gap_is_direct": true, "least_direct_gap_eV": 0.97, "density_g_per_cm3": 4.29, "volume_Å3_per_atom": 22.04, "magnetic_order": "none", "formation_energy_with_spin_orbit_eV_per_atom": -0.829, "band_gap_with_spin_orbit_eV": 0.95, "least_direct_gap_with_spin_orbit_eV": 0.95, "dimensions_of_bonding": 2, "is_polar": true, "nearest_neighbours_Å": {"Cu–S": 2.27, "Sb–S": 2.47, "Sc–S": 2.53}, "neighbours": {"Cu": "4 S (3 at 2.27 and 1 at 2.33 Å) and 2 Sc at 3.01 Å [CuS₄ tetrahedron, angles 95 to 113°]", "Sc": "6 S at 2.53 to 2.65 Å and 2 Cu at 3.01 Å [ScS₆ octahedron, angles 83 to 97°]", "Sb1": "5 S (1 at 2.47, 2 at 2.58 and 2 at 3.02 Å) [2 more S at 3.52 Å]", "Sb2": "5 S (1 at 2.50, 2 at 2.54 and 2 at 3.18 Å) [SbS₃ trigonal pyramid; 2 more S at 3.69 Å]", "S1": "1 Cu at 2.27 Å and 2 Sb at 2.54 Å", "S2": "2 Sb at 2.58 Å and 1 Sc at 2.65 Å", "S3": "1 Cu at 2.33 Å, 2 Sc at 2.53 Å and 2 Sb at 3.02 Å", "S4": "3 Sb (1 at 2.47 and 2 at 3.18 Å) and 2 Sc at 2.62 Å", "S5": "2 Cu at 2.27 Å (113° apart), 1 Sb at 2.50 Å and 1 Sc at 2.61 Å"}, "shortest_distances_of_other_pairs_Å": {"Sc–Sb": 3.68, "Cu–Cu": 3.78, "Sc–Sc": 3.78, "Sb–Sb": 3.78}, "lowest_mixture_of_other_formulas": [{"formula": "Sb2S3", "space_group": "Pnma", "share_of_atoms": 0.401, "formation_energy_eV_per_atom": -0.319, "structure_is_from": "the Materials Project"}, {"formula": "Cu9Sb4S12", "space_group": "R3", "share_of_atoms": 0.309, "formation_energy_eV_per_atom": -0.347, "structure_is_by_analogy": true}, {"formula": "Sc2S3", "space_group": "Fddd", "share_of_atoms": 0.278, "formation_energy_eV_per_atom": -2.215, "structure_is_from": "the Materials Project"}, {"formula": "Sb", "share_of_atoms": 0.012}], "energy_above_that_mixture_meV_per_atom": 16}, "structure": {"cell": {"a": 3.777, "b": 17.925, "c": 11.718}, "sites": [["Cu", "4a", 0, 0.0737, 0], ["Sc", "4a", 0, 0.2997, 0.4495], ["Sb", "4a", 0, 0.3491, 0.7845], ["Sb", "4a", 0, 0.4123, 0.1866], ["S", "4a", 0, 0.0058, 0.163], ["S", "4a", 0, 0.1524, 0.4346], ["S", "4a", 0, 0.189, 0.0922], ["S", "4a", 0, 0.2115, 0.795], ["S", "4a", 0, 0.4412, 0.395]], "relaxed_in": "r²SCAN+rVV10", "before_relaxation": {"source": "a calculated one from the Alexandria database", "space_group": "Cmc2_1", "cell": {"a": 3.799, "b": 18.9, "c": 11.904}, "sites": [["Cu", "4a", 0, 0.0759, 0], ["Sc", "4a", 0, 0.3037, 0.4385], ["Sb", "4a", 0, 0.3362, 0.7744], ["Sb", "4a", 0, 0.4206, 0.1863], ["S", "4a", 0, 0.011, 0.1633], ["S", "4a", 0, 0.1641, 0.4233], ["S", "4a", 0, 0.1884, 0.0814], ["S", "4a", 0, 0.2046, 0.7843], ["S", "4a", 0, 0.4396, 0.3942]]}}, "notes_on_the_results": {"notes": ["Through its 4 S, Cu shares edges with 2 Sc, and corners with 2 Cu (Cu–S–Cu 113°) and 6 Sb. Through its 6 S, Sc shares a face with 1 Sb, edges with 2 Cu, 2 Sc and 3 Sb, and corners with 4 Sb. Through its 5 S, Sb1 shares edges with 3 Sc and 2 Sb, and corners with 2 Cu, 2 Sc and 2 Sb (Sb–S–Sb 133°). Through its 5 S, Sb2 shares a face with 1 Sc, edges with 2 Sb, and corners with 4 Cu, 2 Sc and 2 Sb (Sb–S–Sb 133°).", "The strongest bonds, judged by their lengths, form layers, and the shortest contact between those is Sb–S at 3.02 Å. The longer bonds between the layers would make it count as three-dimensional if all were about 0.1 Å shorter, so calling it layered says little about how firmly the layers hold.", "The formation energy is relative to fcc Cu, hcp Sc (ferromagnetic in r²SCAN+rVV10, unlike the real metal; the moments lower that metal by about 40 meV per Sc atom), rhombohedral Sb and orthorhombic S₈.", "No moments survive from a start with parallel spins.", "The band gap is direct, at Γ."]}, "run_times": {"relaxation_and_ground_state": ["The learned potential PET-MAD, first guess at the structure, which DFT may not use (18 atoms): 10 s on 4 vCPUs (Intel Xeon).", "r²SCAN+rVV10 single point, 2 runs (18 atoms): 25 s (20 k-points, spin-polarised) and 25 s (40 k-points) on 4 vCPUs (AMD EPYC).", "r²SCAN+rVV10 single point (18 atoms, 160 k-points): 29 s on 16 vCPUs (AMD EPYC).", "r²SCAN+rVV10 relaxation, 3 runs (18 atoms): from 16 s (120 k-points, 2 steps) to 24 s (81 k-points, 6 steps) on 16 vCPUs (AMD EPYC), summing to 61 s.", "r²SCAN+rVV10 single point with band energies, 2 runs (18 atoms, 81 k-points): 16 s (bands at 16 k-points) and 28 s (bands at 86 k-points) on 16 vCPUs (AMD EPYC).", "r²SCAN+rVV10+SOC single point with band energies (18 atoms, 40 k-points, bands at 10 k-points): 34 s on 16 vCPUs (AMD EPYC).", "Together these used 49 vCPU-minutes."]}}